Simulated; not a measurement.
{"formula": "ScPdZn11", "space_group": "C2/m", "property": "Bader charges", "method": {"name": "r²SCAN, with Bader's analysis of the density", "program": "our DFT code", "known_error": "In our tests on over 100 crystals, our DFT code's and VASP's mean charges of an element differed by 0.01 e in the median, and by about 0.3 e at most, in perchlorates, where our DFT code's match a calculation with all the electrons."}, "notes": ["Sites are numbered by element in the order of the structure's list, and are given only where an element's atoms differ by 0.05 e or more.", "A Bader charge is not an oxidation state: in a salt it's usually smaller, and in an alloy it also counts how the atoms share the space.", "Our own script averages the atoms' charges, and gives any maximum of the density on a bond between two like atoms of a non-metal or metalloid to those atoms.", "Electrons between the atoms, as in an electride, count as an atom's unless the density has a maximum there."], "structure": {"cell": {"a": 5.058, "b": 12.357, "c": 6.649, "beta": 111.84}, "sites": [["Sc", "2a", 0, 0, 0], ["Pd", "2c", 0, 0, 0.5], ["Zn", "2d", 0, 0.5, 0.5], ["Zn", "4e", 0.25, 0.25, 0], ["Zn", "8j", 0.1028, 0.393, 0.2114], ["Zn", "8j", 0.1679, 0.1749, 0.3512]], "relaxed_in": "r²SCAN", "starting_structure": "a calculated one from the Alexandria database"}, "values": {"mean_charges_e": {"Sc": 1.55, "Pd": -0.87, "Zn": -0.06}, "charges_of_unlike_sites_e": {"Zn1": 0.05, "Zn2": -0.17, "Zn3": -0.1, "Zn4": 0.0}, "mean_basin_volumes_Å3": {"Sc": 12.7, "Pd": 18.2, "Zn": 14.7}}, "ground_state": {"method": "r²SCAN", "program": "our DFT code", "energy_above_hull_meV_per_atom": 24, "magnetic_order": "none"}, "run_times": {"this_property": ["Our DFT code, r²SCAN single point with Bader charges (13 atoms, 450 k-points): 24 s on 16 vCPUs (AMD EPYC)."]}}